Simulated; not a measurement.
{"formula": "Tl2Ca2PuO6", "space_group": "C2/m", "property": "band gap", "method": {"name": "HSE06, without phonons or spin–orbit coupling", "program": "dft", "known_error": "We have no test on such magnets, and in our tests on four magnetic dioxides of actinides HSE06 missed the measured gap by 0.3 eV on average."}, "notes": ["The least direct gap is taken within one spin.", "Spin–orbit coupling, which is left out, splits a partly filled f shell, and may change this gap markedly.", "Coordinates of k are in the reciprocal axes of the conventional cell.", "The remaining notes are on the crystal's structure and ground state.", "A partly filled 5f shell has several states in r²SCAN, and a calculation can end in one that is up to 0.1 eV per atom above the lowest, with another gap and another ranking of the magnetic orders.", "r²SCAN puts the filled 5f levels of plutonium too high and the empty ones too low, so the real gap may be much wider than r²SCAN's, as it was by 1.5 to 2 eV in our tests of three dioxides.", "r²SCAN can choose the wrong magnetic order, or give one to a crystal that really has none."], "caution": "The crystal's structure or ground state is in some doubt; see the notes after the results.", "values": {"band_gap_eV": 2.22, "gap_type": "indirect", "valence_top_at": "zone-boundary point k = (0, 1, 0.5)", "conduction_bottom_at": "zone-boundary point k = (0, 0, 0.5)", "least_direct_gap_eV": 2.33, "least_direct_gap_at": "zone-boundary point k = (0, 1, 0.5)", "band_gap_with_spin_orbit_eV": null}, "structure": {"cell": {"a": 6.04, "b": 10.21, "c": 6.71, "beta": 108.37}, "sites": [["Tl", "4g", 0, 0.1667, 0], ["Ca", "4h", 0, 0.3377, 0.5], ["Pu", "2c", 0, 0, 0.5], ["O", "4i", 0.2331, 0, 0.3147], ["O", "8j", 0.202, 0.1485, 0.6636]], "relaxed_in": "r²SCAN", "starting_structure": "a calculated one from the Alexandria database"}, "ground_state": {"method": "r²SCAN", "program": "dft", "energy_above_hull_meV_per_atom": 77, "band_gap_eV": 0.71, "band_gap_with_spin_orbit_eV": 0.73, "magnetic_order": "ferromagnetic", "kind_of_order_is_decided_in_this_method": false}, "notes_on_the_results": {"notes": ["Both edges belong to the majority spin.", "HSE06 with spin–orbit coupling isn't set up here for magnets. The change that the coupling makes in r²SCAN would leave a gap of 2.24 eV, but what it does to this partly filled shell there needn't hold in HSE06.", "The remaining notes are on the crystal's structure and ground state.", "The ground state's moments on plutonium are the spins alone, without the orbital moments that spin–orbit coupling brings. The real moments on plutonium, and their order, may be quite different, or they may vanish.", "The magnetic order is undecided, since the lowest states are too close to rank with confidence.", "The gap depends on the order: in r²SCAN and on the same k-points, another state, with opposed spins and no net moment, has a gap that is 0.12 eV wider."]}, "run_times": {"this_property": ["HSE06 single point with band energies, 2 runs (11 atoms, 36 k-points, bands at 3 k-points, spin-polarised): 2.5 to 8.8 min each on 16 vCPUs (Intel Xeon).", "PBEsol+U single point, 2 runs (11 atoms, 18 k-points, spin-polarised): 5 s each on 4 vCPUs (AMD EPYC).", "PBEsol+U search for the lowest filling of the orbitals (11 atoms, 18 k-points, spin-polarised, light settings): 26 s on 4 vCPUs (AMD EPYC).", "Together these used 3.1 vCPU-hours."]}}